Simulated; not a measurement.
{"step": "BBr* → B* + Br*", "face": "Mo(111)", "about": "Part of a network of reactions for the thermal atomic layer deposition of Mo on itself. The slab was cut from the crystal at rev-vdW-DF2's lattice (a = 3.149 Å), and is 9.7 Å thick, with its lowest 50% of atoms held. In rev-vdW-DF2 its surface energy is 8% above that of the lowest face that was tried, (110). In rev-vdW-DF2's tests of this slab with Cl, CO and an adatom, a finer k-mesh than the energies' moved an energy of adsorption by up to 0.03 eV (1.5%), a wider cell (where the site was the same) by 0.010 eV (0.6%), and more held layers by 0.06 eV (3.7%), where the percentages are of those energies' mean size.", "method": "Plane-wave PAW DFT in our DFT code. rev-vdW-DF2 made the structures and vibrations, from starts that learned potentials proposed, and r²SCAN+rVV10, optB88-vdW and RPBE are single points on those structures. optB88-vdW is close kin to rev-vdW-DF2, so their agreement shows little, and RPBE has no dispersion, so it binds large fragments too weakly. A star marks what is adsorbed. Each fragment is alone in its cell on a clean face, where a film that grows is crowded and rough. Energies are electronic, with no zero-point energy unless they say so. The slab is Mo84, with its lowest 42 atoms held, in a cell of 1.20 nm² by 27.5 Å, with a dipole correction. Its k-mesh is 2×2 shifted for structures and 3×3 shifted for energies, which are extrapolated from a Gaussian smearing of 0.2 eV. Each energy had a search for lower electronic states. rev-vdW-DF2's also tested for a magnet, and the other methods have spin only where it found one. Wavenumbers are with the slab held still, so by the reduced mass the stretch of a bond to one of its atoms is too low, by up to about half where that atom is much the lighter. Reactants and products are each at their lowest found, and apart, from runs that aren't among those timed here. Atoms count as bonded within 1.22 times the sum of their covalent radii plus 0.1 Å, and hollows of different stacking aren't told apart.", "search": "The learned potential PET-MAD began 18 scans and 40 guesses with the bonds half made, and refined the lowest, which it also tried at 24 other places. Another learned potential climbed from 32 copies of the lowest tops. DFT tried 1 of the lowest paths, and a lower one may exist. Moves between sites and conformers are taken to be faster than the step. One calculator jumped between all these structures, which is the likely cause of any warning on its trajectory's energy.", "known_errors": ["Against 15 barriers of small molecules on Ru, Rh, Ir and NiAl, derived from measurements (three are those of functionals that match molecular beams, one of them RPBE), the mean absolute error was 0.41 eV (46% of the mean size) in rev-vdW-DF2, 0.50 (55%) in r²SCAN+rVV10, 0.35 (39%) in optB88-vdW and 0.16 (18%) in RPBE. On average rev-vdW-DF2 put the 7 from the gas 0.56 eV (77%) too low, the 5 splittings on the surface 0.29 eV (31%) too low and the 3 recombinations 0.28 eV (22%) too high. In rev-vdW-DF2, 29 differences between them of over 0.2 eV (0.87 on average) were 58% off, and 86% had the right sign. So rev-vdW-DF2 missed our pass mark (0.2 eV and 25%, with differences under 50% off and 85% right in sign). RPBE met it. Trends between faces are barely tested. No measured case had a halogen, a precursor or a large ligand, or was on Mo or a silicide.", "A random 162 steps were searched again on PET-MAD alone, about three times as hard and from another seed. In rev-vdW-DF2 its top was over 0.1 eV lower (about 14% of a typical barrier) in 24, and that much higher in 11. Only 10 of the lower ones were converged saddles that lead to the products, and those were at most 0.5 eV lower.", "As a test of the program alone, VASP made r²SCAN+rVV10 single points on the same structures for 1099 steps of smaller fragments without spin. Its barriers differed from our DFT code's by a mean 0.004 eV (0.6% of their mean size), and by at most 0.03."], "outcome": "On the lowest proposed path DFT found no saddle, and its start relaxed straight to the products. The top is no stationary point: DFT relaxed it with its reacting coordinates held where PET-MAD's path was highest, and with springs on any other bond within the adsorbate that was about to part. Its distances from the slab were held too, as a first relaxation slid away from that point or was otherwise unsound.", "rates": {"about": "By transition-state theory, at kT/h over the highest in free energy of the top and the two sides, with no tunnelling, diffusion or count of equivalent paths. Where two fragments meet, a constant is per site, and is to be multiplied by both coverages. The adsorbate's atoms vibrate harmonically on a rigid slab, with imaginary modes and those under 50 cm⁻¹ raised to that, which understates the entropy of what is loosely bound.", "°C": [200, 300, 400], "backward": {"rev-vdW-DF2_zero_point_change_to_the_top_eV": -0.02, "rev-vdW-DF2_prefactor_over_the_top_at_300_°C_per_s": "1.6e+13", "log10_rate_constant_per_s": {"rev-vdW-DF2": [-44.0, -34.0, -26.9], "r²SCAN+rVV10": [-49.2, -38.3, -30.6], "optB88-vdW": [-42.3, -32.6, -25.8], "RPBE": [-41.1, -31.6, -24.9], "range": [8.1, 6.7, 5.7], "range_without_RPBE": [6.9, 5.7, 4.8]}}}, "in_rev-vdW-DF2": {"apart": {"B*": "B to 7 Mo", "Br*": "Br to 3 Mo"}, "along_the_path": {"top": {"eV_against_the_top_on_the_structures_mesh": 0.0, "parting_B1–Br2_Å": 1.94, "bonded": "Br to 1 Mo"}, "after": {"eV_against_the_top_on_the_structures_mesh": -5.23, "parting_B1–Br2_Å": 3.9, "bonded": "B to 4 Mo; Br to 3 Mo"}}, "at_the_top": {"bonds_to_the_slab_Å": {"Br2–Mo(s)": [2.85]}, "own_bonds_Å": {"B1–Br2": 1.94}, "bader_charge_e": -0.1, "bader_charges_e": {"B1": 0.51, "Br2": -0.61}, "work_function_eV": {"clean": 4.27, "with_it": 4.41}, "d_band_centre_of_the_bonded_atoms_when_clean_eV": -0.09, "largest_move_of_a_slab_atom_Å": 0.04, "wavenumbers_cm-1": "76i 54i 12 19 69 584", "structure_Å": "B1 0.00 0.00 4.16; Br2 -1.25 0.38 2.72; Mo(s) -0.45 -0.15 0.03"}}, "notes": ["BBr* has no energy, as it relaxed to B* + Br*."], "run_times": ["a search for a fragment's poses with the learned potential PET-MAD (86 atoms): 215 s on 16 vCPUs (Intel Xeon).", "a search for a step's saddles with the learned potential PET-MAD (86 atoms): 1,091 s on 16 vCPUs (AMD EPYC).", "rev-vdW-DF2 search for a saddle and its ends in our DFT code, with the learned potential PET-MAD choosing the steps, 2 runs (86 atoms): 1,348 to 4,867 s each on 16 vCPUs (AMD EPYC, Intel Xeon).", "rev-vdW-DF2 relaxation of a slab in our DFT code (84 atoms): 71 s on 16 vCPUs (Intel Xeon).", "rev-vdW-DF2 single point on a slab in our DFT code, with a search for lower electronic states, 3 runs (84 to 86 atoms): 73 to 1,221 s each on 16 vCPUs (AMD EPYC, Intel Xeon).", "r²SCAN+rVV10 single point on a slab in our DFT code, with a search for lower electronic states, 2 runs (84 to 86 atoms): 220 to 508 s each on 16 vCPUs (AMD EPYC, Intel Xeon).", "optB88-vdW single point on a slab in our DFT code, with a search for lower electronic states, 2 runs (84 to 86 atoms): 70 to 207 s each on 16 vCPUs (AMD EPYC, Intel Xeon).", "RPBE single point on a slab in our DFT code, with a search for lower electronic states, 2 runs (84 to 86 atoms): 80 to 107 s each on 16 vCPUs (AMD EPYC, Intel Xeon).", "searches for saddles and their ends with a learned potential, and not DFT (86 atoms): 42 s on one shared H100.", "rev-vdW-DF2 relaxation of a held top in our DFT code, with the learned potential PET-MAD choosing the steps (86 atoms): 172 s on 16 vCPUs (AMD EPYC).", "rev-vdW-DF2 force constants of an adsorbate by finite differences in our DFT code (86 atoms): 308 s on 16 vCPUs (Intel Xeon)."]}